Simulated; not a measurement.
{"series": "Fe through openings in monolayer 1H-WSe₂", "what_changes": "the opening", "about": "These values are gathered from the members' own records, and the series may have further members that aren't given here. A pair of members is compared in the methods that have both. The methods disagree on it if two put it in opposite orders, each by more than any stated margin, and it's otherwise too close to tell if one is within that margin. Signs are counted likewise. A percentage is null where the mean size is within the margin. Agreement between methods doesn't show that they're right.", "quantities": [{"quantity": "the barrier for one neutral atom to pass through, from where it lands on the upper face (0 where it falls into the opening; a low one can hide a deep trap, as it leaves out the energy to get away), in eV", "methods_and_checks": ["Plane-wave PAW DFT in our DFT code, on a neutral, free-standing sheet. r²SCAN+rVV10 (in TaS₂ and NbS₂, rev-vdW-DF2) relaxed the minima and paths, which the learned potential PET-MAD-S 1.6 proposed, and the other functionals are single points at its structures. The barriers are unchecked, as we found no measured one for a metal's passage through a known opening. Against related measurements, mostly on supported sheets or bulk crystals, r²SCAN+rVV10 missed two of our marks. Taking a top under the free atom's energy plus 0.3 eV as passable, it gave 4 of 5 reported outcomes (3 of them inferred with DFT's help), but not the only one that was blocked, Au at bilayer silica. For K on graphene it gave a binding 46% (0.46 eV) stronger, and a height just over 7% lower, than those on graphite, against marks of 25% and 7%. It met our marks on 6 bond lengths in graphene's holes (1.2% off on average; 4 are EXAFS fits of N-doped carbon powders) and on adatoms' sites and magnetism (5 of 6 right, but not Co's site). The search can miss a lower path or minimum. A second one, with other random starts and twice the effort, moved 5 of 58 random cases' barriers by over 0.1 eV: one down by 0.4 eV (53%), and four up by 8 to 14%. Another learned potential led DFT to a barrier over 0.1 eV lower in 2 of 27 (by 4 to 5%), and to such a deeper minimum in 1 of 28 (by 7% of its binding). Cells about twice as large moved 10 barriers by 0.05 eV on average (1.5% of their mean, but 45% of the smallest), and their binding energies by up to 7%, though the cases that depend most on the k-mesh weren't among them. In 4 cases VASP, on the same structures, differed by up to 0.02 eV in the barrier (at most 8%) and up to 0.13 eV in the binding energy (29% of that one)."], "members": [{"member": "O in place of one Se of the upper face", "note": "In r²SCAN+rVV10 the cell's moment is 4 μB at the upper landing and 2 at the top, so the barrier assumes that the spin changes freely on the way.", "r²SCAN+rVV10": 1.4, "HSE06+rVV10": 1.82, "rev-vdW-DF2": 0.98, "RPBE": 1.33}, {"member": "no defect", "note": "In r²SCAN+rVV10 the cell's moment is 2 μB at the upper landing and 4 at the top, so the barrier assumes that the spin changes freely on the way. At the top an electronic state lies 0.13 eV under the one that the band followed. Its energy is given, though the structure isn't that state's own saddle.", "r²SCAN+rVV10": 0.8, "HSE06+rVV10": 0.43, "rev-vdW-DF2": 0.93, "RPBE": 0.88}, {"member": "one Se vacancy in the upper face", "note": "In r²SCAN+rVV10 the cell's moment is 4 μB at the upper landing and 2 at the top, so the barrier assumes that the spin changes freely on the way.", "r²SCAN+rVV10": 3.07, "HSE06+rVV10": 3.42, "rev-vdW-DF2": 2.78, "RPBE": 2.81}, {"member": "one W vacancy", "note": "From above the atom relaxes as far as it does from below, so no barrier was found on the way in. What holds it back is the depth of its minimum. In r²SCAN+rVV10 the opening holds the atom 6.5 eV more tightly than the perfect sheet does, so getting away costs more than passing.", "r²SCAN+rVV10": 0.0}, {"member": "two Se vacancies, one in each face and as close as they can be", "note": "In r²SCAN+rVV10 the cell's moment is 2 μB at the upper landing and 0 at the top, so the barrier assumes that the spin changes freely on the way. In r²SCAN+rVV10 the opening holds the atom 2.1 eV more tightly than the perfect sheet does, so getting away costs more than passing.", "r²SCAN+rVV10": 1.91, "HSE06+rVV10": 2.33, "rev-vdW-DF2": 1.56, "RPBE": 1.84}, {"member": "two neighbouring Se vacancies in the upper face", "r²SCAN+rVV10": 2.95, "HSE06+rVV10": 3.33, "rev-vdW-DF2": 2.49, "RPBE": 2.68}, {"member": "a vacancy of one W and three of its Se neighbours (cut from the upper face)", "note": "In r²SCAN+rVV10 the cell's moment is 2 μB at the upper landing and 4 at the top, so the barrier assumes that the spin changes freely on the way. In r²SCAN+rVV10 the opening holds the atom 3.9 eV more tightly than the perfect sheet does, so getting away costs more than passing. The top is a crossing of two electronic states, and not a smooth saddle. Other functionals would put that crossing elsewhere, so their single points there are probably too low.", "r²SCAN+rVV10": 0.25, "HSE06+rVV10": 0.21, "rev-vdW-DF2": 0.23, "RPBE": 0.15}, {"member": "two neighbouring empty Se columns", "note": "In r²SCAN+rVV10 the cell's moment is 4 μB at the upper landing and 2 at the top, so the barrier assumes that the spin changes freely on the way. In r²SCAN+rVV10 the opening holds the atom 2.9 eV more tightly than the perfect sheet does, so getting away costs more than passing.", "r²SCAN+rVV10": 1.15, "HSE06+rVV10": 1.62, "rev-vdW-DF2": 0.66, "RPBE": 0.99}, {"member": "a vacancy of one W and all its six Se neighbours", "note": "From above the atom relaxes as far as it does from below, so no barrier was found on the way in. What holds it back is the depth of its minimum. In r²SCAN+rVV10 the opening holds the atom 4.1 eV more tightly than the perfect sheet does, so getting away costs more than passing. ", "r²SCAN+rVV10": 0.0}], "agreement": {"margin": 0.1, "all methods": {"on_each_member's_sign": {"agree": 7, "disagree": 0}, "on_each_pair's_order": {"agree": 18, "disagree": 1, "too_close_to_tell": 2}}, "HSE06+rVV10 against r²SCAN+rVV10": {"on_each_member's_sign": {"agree": 7, "disagree": 0}, "on_each_pair's_order": {"agree": 20, "disagree": 0, "too_close_to_tell": 1}, "mean_difference": 0.233, "mean_absolute_difference_as_percent_of_the_mean_size": 21.2, "mean_absolute_difference_in_changes_between_members_as_percent_of_their_mean_size": 26.0}, "rev-vdW-DF2 against r²SCAN+rVV10": {"on_each_member's_sign": {"agree": 7, "disagree": 0}, "on_each_pair's_order": {"agree": 19, "disagree": 1, "too_close_to_tell": 1}, "mean_difference": -0.271, "mean_absolute_difference_as_percent_of_the_mean_size": 18.7, "mean_absolute_difference_in_changes_between_members_as_percent_of_their_mean_size": 21.2}, "RPBE against r²SCAN+rVV10": {"on_each_member's_sign": {"agree": 7, "disagree": 0}, "on_each_pair's_order": {"agree": 21, "disagree": 0}, "mean_difference": -0.121, "mean_absolute_difference_as_percent_of_the_mean_size": 8.8, "mean_absolute_difference_in_changes_between_members_as_percent_of_their_mean_size": 11.2}}}, {"quantity": "the atom's binding energy in the deepest minimum that was found at the opening with the sheet's atoms in their places, from the free atom (positive where it binds), in eV", "methods_and_checks": ["Plane-wave PAW DFT in our DFT code, on a neutral, free-standing sheet. r²SCAN+rVV10 (in TaS₂ and NbS₂, rev-vdW-DF2) relaxed the minima and paths, which the learned potential PET-MAD-S 1.6 proposed, and the other functionals are single points at its structures. The barriers are unchecked, as we found no measured one for a metal's passage through a known opening. Against related measurements, mostly on supported sheets or bulk crystals, r²SCAN+rVV10 missed two of our marks. Taking a top under the free atom's energy plus 0.3 eV as passable, it gave 4 of 5 reported outcomes (3 of them inferred with DFT's help), but not the only one that was blocked, Au at bilayer silica. For K on graphene it gave a binding 46% (0.46 eV) stronger, and a height just over 7% lower, than those on graphite, against marks of 25% and 7%. It met our marks on 6 bond lengths in graphene's holes (1.2% off on average; 4 are EXAFS fits of N-doped carbon powders) and on adatoms' sites and magnetism (5 of 6 right, but not Co's site). The search can miss a lower path or minimum. A second one, with other random starts and twice the effort, moved 5 of 58 random cases' barriers by over 0.1 eV: one down by 0.4 eV (53%), and four up by 8 to 14%. Another learned potential led DFT to a barrier over 0.1 eV lower in 2 of 27 (by 4 to 5%), and to such a deeper minimum in 1 of 28 (by 7% of its binding). Cells about twice as large moved 10 barriers by 0.05 eV on average (1.5% of their mean, but 45% of the smallest), and their binding energies by up to 7%, though the cases that depend most on the k-mesh weren't among them. In 4 cases VASP, on the same structures, differed by up to 0.02 eV in the barrier (at most 8%) and up to 0.13 eV in the binding energy (29% of that one)."], "members": [{"member": "O in place of one Se of the upper face", "r²SCAN+rVV10": 1.59, "HSE06+rVV10": 1.01, "rev-vdW-DF2": 1.47, "RPBE": 0.81}, {"member": "no defect", "note": "At the top an electronic state lies 0.13 eV under the one that the band followed. Its energy is given, though the structure isn't that state's own saddle.", "r²SCAN+rVV10": 1.29, "HSE06+rVV10": 0.35, "rev-vdW-DF2": 1.53, "RPBE": 0.83}, {"member": "one Se vacancy in the upper face", "r²SCAN+rVV10": 3.73, "HSE06+rVV10": 3.28, "rev-vdW-DF2": 3.69, "RPBE": 2.96}, {"member": "one W vacancy", "r²SCAN+rVV10": 7.77, "HSE06+rVV10": 7.39, "rev-vdW-DF2": 7.56, "RPBE": 6.79}, {"member": "two Se vacancies, one in each face and as close as they can be", "r²SCAN+rVV10": 3.44, "HSE06+rVV10": 2.86, "rev-vdW-DF2": 3.51, "RPBE": 2.79}, {"member": "two neighbouring Se vacancies in the upper face", "r²SCAN+rVV10": 4.0, "HSE06+rVV10": 3.25, "rev-vdW-DF2": 4.09, "RPBE": 3.36}, {"member": "a vacancy of one W and three of its Se neighbours (cut from the upper face)", "note": "The top is a crossing of two electronic states, and not a smooth saddle. Other functionals would put that crossing elsewhere, so their single points there are probably too low.", "r²SCAN+rVV10": 5.14, "HSE06+rVV10": 4.31, "rev-vdW-DF2": 5.29, "RPBE": 4.61}, {"member": "two neighbouring empty Se columns", "r²SCAN+rVV10": 4.22, "HSE06+rVV10": 3.71, "rev-vdW-DF2": 4.09, "RPBE": 3.34}, {"member": "a vacancy of one W and all its six Se neighbours", "r²SCAN+rVV10": 5.38, "HSE06+rVV10": 4.94, "rev-vdW-DF2": 5.34, "RPBE": 4.86}], "agreement": {"margin": 0.1, "all methods": {"on_each_member's_sign": {"agree": 9, "disagree": 0}, "on_each_pair's_order": {"agree": 32, "disagree": 0, "too_close_to_tell": 4}}, "HSE06+rVV10 against r²SCAN+rVV10": {"on_each_member's_sign": {"agree": 9, "disagree": 0}, "on_each_pair's_order": {"agree": 35, "disagree": 0, "too_close_to_tell": 1}, "mean_difference": -0.607, "mean_absolute_difference_as_percent_of_the_mean_size": 14.9, "mean_absolute_difference_in_changes_between_members_as_percent_of_their_mean_size": 9.9}, "rev-vdW-DF2 against r²SCAN+rVV10": {"on_each_member's_sign": {"agree": 9, "disagree": 0}, "on_each_pair's_order": {"agree": 33, "disagree": 0, "too_close_to_tell": 3}, "mean_difference": 0.00111, "mean_absolute_difference_as_percent_of_the_mean_size": 3.0, "mean_absolute_difference_in_changes_between_members_as_percent_of_their_mean_size": 7.7}, "RPBE against r²SCAN+rVV10": {"on_each_member's_sign": {"agree": 9, "disagree": 0}, "on_each_pair's_order": {"agree": 34, "disagree": 0, "too_close_to_tell": 2}, "mean_difference": -0.69, "mean_absolute_difference_as_percent_of_the_mean_size": 17.0, "mean_absolute_difference_in_changes_between_members_as_percent_of_their_mean_size": 9.2}}}]}